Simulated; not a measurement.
{"material": "amorphous Ga₁₇Ge₁₄Se₅₇Te₁₂", "nominal_atomic_percent": {"Ga": 17.0, "Ge": 14.0, "Se": 57.0, "Te": 12.0}, "how_its_cells_were_made": "A learned potential (a NEP) cooled 6 melts of about 100 atoms (starting temperature 1200 K) at 0.7 K/ps, under 0.3 GPa, and another, PET-MAD, annealed them. VASP, in r²SCAN+rVV10 without spin, then relaxed each glass's atoms and volume at 0 K. The melts were cooled under a load, which was chosen to bring six trial glasses near their measured densities. So fast a quench leaves more disorder than a real glass has, and the composition may really crystallise or unmix.", "cells": 6, "density": {"method": "The volume that VASP's r²SCAN+rVV10 gave after the learned potential's quench.", "known_error": "It was about 4% under the measured density in 32 chalcogenide glasses and films.", "g_per_cm3": 4.61}, "thermal_conductivity": {"method": "Calculated by the harmonic theory of Allen and Feldman, in r²SCAN+rVV10 without spin, by our plane-wave PAW DFT code. That relaxed each cell's atoms again at its volume, to 0.003 eV/Å, and found its force constants by perturbation theory, at 420 eV and Γ. They were interpolated to 4×4×4 wavevectors, with the long-ranged forces of the Born charges. Those forces are left out in cells 1, 2, 3, 5 and 6, where the filled and empty levels at that k-point, which may be a defect's, lie within 0.5 eV, and the levels there are smeared by 0.05 eV. A mode's diffusivity sums its couplings to the others by the heat flux, and we gave that sum's delta function a Gaussian's standard deviation of 0.39 to 0.41 meV, which is four spacings of the lower half of the modes. The modes have Bose–Einstein statistics, and the structure is frozen at every temperature. Anharmonicity, the long free paths of sound waves, any electrons' heat and a film's interfaces are left out.", "known_error": "It usually reads low, and it failed its check on changes. For about 35 chalcogenide glasses and films at room temperature, it gave a median of about 0.75 of the measured value, and 0.6 to 1.15 for eight in ten. Most bulk selenides read about 0.7, as did Ge₂Sb₂Te₅, the best-measured film, while one laboratory's films and two Te-rich glasses mostly read high. It followed the changes among bulk Ge–Ga–Se glasses, but among like tellurides it did worse than assuming none. Other temperatures are unchecked, and many such glasses soften or crystallise below 600 K.", "numerical_tests": "In tests on about ten chalcogenide cells, another k-point moved the value at 300 K by up to 4%, and the recommended 500 eV by about 1% at most. Leaving out the Born charges' forces lowered it by 2 to 6%. VASP's force constants, with our own sum, gave 7% more in one cell. Twice the atoms moved GeSe₂'s by −1 ± 3%.", "at_300_k_w_per_m_k": 0.152, "its_standard_error_over_the_cells": 0.004, "by_cell_at_300_k_w_per_m_k": {"1": 0.168, "2": 0.151, "3": 0.143, "4": 0.145, "5": 0.16, "6": 0.146}, "thermal_diffusivity_at_300_k_mm2_per_s": 0.115, "by_temperature_w_per_m_k": {"100 K": 0.137, "150 K": 0.145, "200 K": 0.149, "250 K": 0.151, "300 K": 0.152, "400 K": 0.153, "500 K": 0.154, "600 K": 0.154}}, "minimum_thermal_conductivity": {"method": "Cahill and Pohl's formula, for comparison, with the speeds of sound from Voigt's averages of VASP's r²SCAN+rVV10 elastic constants. For those a learned potential proposed how the ions follow a strain.", "known_error": "It reads high. For about 35 chalcogenides, the value at 300 K was a median 1.3 times the measured one, and 1.1 to 2.1 for eight in ten. Such cells' Young's moduli average about 14% under the measured ones, so the speeds are probably a little low.", "longitudinal_and_transverse_speeds_km_per_s": [2.41, 1.34], "at_300_k_w_per_m_k": 0.29, "at_high_temperature_w_per_m_k": 0.3}, "thermodynamics": {"method": "Our harmonic sums over the same r²SCAN+rVV10 modes of our DFT code, at constant volume.", "known_error": "They weren't checked against measurements. They leave out anharmonicity, expansion, the glass transition and the configurational entropy.", "heat_capacity_j_per_g_k": {"100 K": 0.21, "150 K": 0.251, "200 K": 0.27, "250 K": 0.281, "300 K": 0.287, "400 K": 0.294, "500 K": 0.297, "600 K": 0.299}, "vibrational_entropy_at_300_k_j_per_k_and_mole_of_atoms": 40.6, "zero_point_energy_mev_per_atom": 26.9}, "vibrations": {"method": "Our sums over the same harmonic r²SCAN+rVV10 modes and Allen–Feldman diffusivities of our DFT code, with the cells pooled. A participation ratio is 1 where all atoms share a mode's energy equally.", "known_error": "They weren't checked against measurements. In four cells of various glasses, VASP's wavenumbers agreed within about 5 cm⁻¹ (root mean square). So small a cell describes the lowest band poorly, and overstates a localised mode's participation ratio.", "columns": ["per cent of the modes", "their mean diffusivity in mm²/s", "per cent of the conductivity at 300 K", "their mean participation ratio at Γ", "per cent of the infrared intensity at Γ, by the Born charges of cell 4"], "by_wavenumber_per_cm": {"0 to 20": [1.9, 0.529, 9.0, 0.27, 0.2], "20 to 40": [7.6, 0.302, 21.1, 0.39, 1.2], "40 to 60": [10.4, 0.223, 21.2, 0.43, 2.0], "60 to 80": [11.9, 0.167, 18.2, 0.46, 2.4], "80 to 100": [10.6, 0.129, 12.4, 0.45, 3.2], "100 to 120": [7.6, 0.098, 6.7, 0.4, 1.9], "120 to 140": [4.2, 0.052, 1.9, 0.26, 2.6], "140 to 160": [3.2, 0.023, 0.6, 0.13, 2.3], "160 to 180": [5.6, 0.024, 1.2, 0.15, 5.7], "180 to 200": [6.1, 0.026, 1.4, 0.16, 9.2], "200 to 220": [5.6, 0.025, 1.2, 0.15, 5.5], "220 to 240": [5.2, 0.026, 1.1, 0.15, 14.3], "240 to 260": [6.4, 0.03, 1.5, 0.17, 19.5], "260 to 280": [5.6, 0.032, 1.4, 0.17, 13.5], "280 to 300": [4.7, 0.022, 0.8, 0.12, 9.2], "300 to 320": [3.1, 0.012, 0.3, 0.07, 6.5], "320 to 340": [0.3, 0.003, 0.0, 0.03, 0.8]}}, "run_times": ["r²SCAN+rVV10 relaxation, perturbation theory and Allen–Feldman sums in our DFT code, 5 runs (98 to 102 atoms): 2,432 to 3,744 s each on 16 vCPUs (AMD EPYC).", "r²SCAN+rVV10 relaxation, perturbation theory with a field and Allen–Feldman sums in our DFT code (102 atoms): 5,014 s on 16 vCPUs (AMD EPYC)."]}